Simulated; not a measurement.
{"formula": "FrAlS2", "space_group": "C2/c", "property": "electric field gradients and quadrupole couplings", "method": {"name": "r²SCAN+rVV10", "program": "dft", "known_error": "In our tests on 74 crystals, 83 quadrupole couplings of various elements lay typically 10% from the measured ones, and within 25% four times in five, though small ones can be far off."}, "notes": ["The gradients are for atoms at rest. Vzz is the tensor's principal value of largest size. A coupling is the size of eQVzz/h, for the isotope's tabulated quadrupole moment Q (Stone, IAEA, INDC(NDS)-0833, 2021).", "We haven't compared a gradient at Fr with measurement, so the known error doesn't cover it.", "The values leave out spin–orbit coupling.", "The remaining notes are on the crystal's structure and ground state.", "Nearly all the compounds of Fr from which the hull is built are copies of like elements' compounds, so a missing competing phase is likelier than usual.", "The gap in r²SCAN+rVV10 is typically 20 to 30% too narrow, by our tests."], "values": {"sites": {"Fr": {"Vzz_1e21_V_per_m2": 13.7, "asymmetry": 0.06}, "Al": {"Vzz_1e21_V_per_m2": -0.76, "asymmetry": 0.25, "Vzz_axis": "along c", "isotope": "27Al", "quadrupole_coupling_size_MHz": 2.71, "highest_NQR_line_MHz": 0.802}, "S": {"Vzz_1e21_V_per_m2": -5.24, "asymmetry": 0.36, "isotope": "33S", "quadrupole_coupling_size_MHz": 8.79, "highest_NQR_line_MHz": 4.49}}}, "structure": {"cell": {"a": 7.492, "b": 12.45, "c": 5.795, "beta": 112.42}, "sites": [["Fr", "4e", 0, 0.1474, 0.25], ["Al", "4e", 0, 0.5022, 0.25], ["S", "8f", 0.1773, 0.4024, 0.091]], "relaxed_in": "r²SCAN+rVV10", "starting_structure": "a guess, made by putting other elements into another crystal's structure, with its cell estimated from like compounds, by learned potentials and a fit to DFT's volumes"}, "ground_state": {"method": "r²SCAN+rVV10", "program": "dft", "energy_above_hull_meV_per_atom": 0, "magnetic_order": "none"}, "notes_on_the_results": {"notes": ["By Löwdin's projections, Al's p orbital along the axis of Vzz holds 0.52 electrons, and the two across it 0.58 each on average. These counts move charge from anions to cations, so they compare only between sites with like neighbours, and to about 0.03 electron. In our tests an imbalance of under 0.2 electron followed the gradient poorly."]}, "run_times": {"this_property": ["r²SCAN+rVV10 single point with electric field gradients (8 atoms, 150 k-points): 29 s on 4 vCPUs (Intel Xeon).", "r²SCAN+rVV10 single point (8 atoms, 150 k-points): 38 s on 4 vCPUs (Intel Xeon).", "Together these used 4.5 vCPU-minutes."]}}